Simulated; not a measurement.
{"formula": "KH3Se2O8", "space_group": "P2_1/c", "property": "effective masses", "method": {"name": "r²SCAN without spin–orbit coupling or phonons, as the bare bands' conductivity masses, averaged over each edge's carriers at 300 K", "program": "The DFT code and BoltzTraP2 26.3.1", "known_error": "We have no test on bands as narrow as its holes', whose masses depend strongly on the functional, and whose real carriers often hop as small polarons, while in our tests the electrons' masses of 12 semiconductors were 8% off HSE06's."}, "notes": ["A carrier's mass is the harmonic mean over directions.", "The distance to the next band is the least at one k-point, among the states within 0.1 eV of the edge.", "A density-of-states mass gives the effective density of states at 300 K, and can lie under the conductivity mass where a band isn't parabolic.", "Values are capped at 50 mₑ. A heavier mass is only rough, and the interpolation's noise can make it far too light.", "Coordinates of k are in the reciprocal axes of the conventional cell.", "The remaining notes are on the crystal's structure and ground state.", "The gap in r²SCAN is typically 20 to 30% too narrow, by our tests."], "caution": "Some of these results are doubtful; see the notes after them.", "values": {"electron_mass_mₑ": 0.75, "electron_masses_by_direction_mₑ": {"at 6° from [101]": 0.71, "along b": 0.75, "at 12° from [10−1]": 0.78}, "electron_density_of_states_mass_mₑ": 0.73, "effective_density_of_conduction_states_at_300_K_per_cm3": 1.6e+19, "conduction_bottom_at": "Γ", "distance_to_the_next_conduction_band_eV": 0.5, "hole_mass_mₑ": 23, "hole_masses_by_direction_mₑ": {"along b": 10, "at 5° from the normal to the bc plane": 42, "at 5° from c": "over 50"}, "hole_density_of_states_mass_mₑ": 18, "effective_density_of_valence_states_at_300_K_per_cm3": 1.9e+21, "valence_top_at": "near k = (0.42, 0, 0.25)", "distance_to_the_next_valence_band_eV": 0.0}, "structure": {"cell": {"a": 7.87, "b": 11.998, "c": 8.688, "beta": 111.07}, "sites": [["K", "4e", 0.1343, 0.2473, 0.0471], ["H", "4e", 0.2288, 0.5744, 0.4996], ["H", "4e", 0.2602, 0.6254, 0.8465], ["H", "4e", 0.3504, 0.571, 0.2029], ["Se", "4e", 0.0564, 0.4996, 0.2549], ["Se", "4e", 0.4315, 0.7163, 0.0763], ["O", "4e", 0.0485, 0.62, 0.7645], ["O", "4e", 0.0697, 0.1095, 0.278], ["O", "4e", 0.192, 0.0041, 0.649], ["O", "4e", 0.1933, 0.4964, 0.4625], ["O", "4e", 0.2497, 0.7098, 0.5442], ["O", "4e", 0.3782, 0.2206, 0.8802], ["O", "4e", 0.3975, 0.6345, 0.9066], ["O", "4e", 0.46, 0.626, 0.2347]], "relaxed_in": "r²SCAN", "starting_structure": "a measured one from the Crystallography Open Database"}, "ground_state": {"method": "r²SCAN", "program": "dft", "energy_above_hull_meV_per_atom": 2, "magnetic_order": "none"}, "notes_on_the_results": {"notes": ["Holes, whose edge lies at a point near k = (0.42, 0, 0.25): 10.2 mₑ along b, 41.9 at 5° from the normal to the bc plane and 180 at 5° from c, with a harmonic mean of 23.5. Their density-of-states mass, with all bands and valleys, is 18.2 mₑ. At the edge's own wavevector, the next band lies 0.02 eV lower. Among the states within 0.1 eV of the edge, that vertical distance falls to zero.", "HSE06 puts the valence top at zone-boundary point k = (0.5, 0, 0), so the holes' masses may differ from these.", "A check of the slopes at some points suggests that the interpolation makes the holes about 12% too heavy."]}, "run_times": {"this_property": ["r²SCAN single point with band energies, 7 runs (56 atoms, 12 k-points): from 8 s (bands at 1 k-point) to 2.0 min (bands at 320 k-points) on 16 vCPUs (AMD EPYC), summing to 8.2 min.", "BoltzTraP2, band interpolation and Boltzmann transport (56 atoms, 14 bands, 435 irreducible k-points): 16 s on 4 vCPUs (AMD EPYC).", "Together these used 2.2 vCPU-hours."]}}